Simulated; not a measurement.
{"formula": "Cs2KCd2Cl7", "space_group": "I4/mmm", "property": "electric field gradients and quadrupole couplings", "method": {"name": "r²SCAN+rVV10", "program": "dft", "known_error": "In our tests on 74 crystals, 83 quadrupole couplings of various elements lay typically 10% from the measured ones, and within 25% four times in five, though small ones can be far off."}, "notes": ["The gradients are for atoms at rest. Vzz is the tensor's principal value of largest size. A coupling is the size of eQVzz/h, for the isotope's tabulated quadrupole moment Q (Stone, IAEA, INDC(NDS)-0833, 2021). A site's number counts its element's sites in the structure's order.", "The remaining notes are on the crystal's structure and ground state.", "The gap of a halide in r²SCAN+rVV10 is typically 25 to 35% too narrow, by our tests."], "values": {"sites": {"Cs": {"Vzz_1e21_V_per_m2": -1.58, "asymmetry": 0.0, "isotope": "133Cs", "quadrupole_coupling_size_MHz": 0.131, "highest_NQR_line_MHz": 0.028}, "K": {"Vzz_1e21_V_per_m2": 0.19, "asymmetry": 0.0, "isotope": "39K", "quadrupole_coupling_size_MHz": 0.277, "highest_NQR_line_MHz": 0.139}, "Cd": {"Vzz_1e21_V_per_m2": -2.66, "asymmetry": 0.0}, "Cl1": {"Vzz_1e21_V_per_m2": 11.9, "asymmetry": 0.0, "Vzz_axis": "along c (towards a neighbouring Cd)", "isotope": "35Cl", "quadrupole_coupling_size_MHz": 23.5, "highest_NQR_line_MHz": 11.8}, "Cl2": {"Vzz_1e21_V_per_m2": 7.51, "asymmetry": 0.0, "Vzz_axis": "along c (towards a neighbouring Cd)", "isotope": "35Cl", "quadrupole_coupling_size_MHz": 14.8, "highest_NQR_line_MHz": 7.42}, "Cl3": {"Vzz_1e21_V_per_m2": 11.0, "asymmetry": 0.06, "Vzz_axis": "at right angles to c (towards a neighbouring Cd)", "isotope": "35Cl", "quadrupole_coupling_size_MHz": 21.7, "highest_NQR_line_MHz": 10.8}}}, "structure": {"cell": {"a": 5.198, "c": 26.935}, "sites": [["Cs", "4e", 0, 0, 0.1799], ["K", "2a", 0, 0, 0], ["Cd", "4e", 0, 0, 0.4032], ["Cl", "2b", 0, 0, 0.5], ["Cl", "4e", 0, 0, 0.3077], ["Cl", "8g", 0, 0.5, 0.0901]], "relaxed_in": "r²SCAN+rVV10", "starting_structure": "a calculated one from the Alexandria database"}, "ground_state": {"method": "r²SCAN+rVV10", "program": "dft", "energy_above_hull_meV_per_atom": 28, "magnetic_order": "none"}, "notes_on_the_results": {"notes": ["By Löwdin's projections, Cl1's p orbital along the axis of Vzz holds 1.81 electrons, and the two across it 1.96 each on average; Cl2's p orbital along the axis of Vzz holds 1.80 electrons, and the two across it 1.88 each on average; Cl3's p orbital along the axis of Vzz holds 1.81 electrons, and the two across it 1.92 each on average. These counts move charge from anions to cations, so they compare only between sites with like neighbours, and to about 0.03 electron. In our tests an imbalance of under 0.2 electron followed the gradient poorly."]}, "run_times": {"this_property": ["r²SCAN+rVV10 single point with electric field gradients (12 atoms, 100 k-points): 20 s on 4 vCPUs (AMD EPYC).", "r²SCAN+rVV10 single point (12 atoms, 100 k-points): 24 s on 4 vCPUs (AMD EPYC).", "Together these used 2.9 vCPU-minutes."]}}